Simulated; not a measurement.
{"formula": "Zr4Au3In", "space_group": "P4/mmm", "property": "optical response and colour of a metal", "method": {"name": "r²SCAN", "program": "dft", "known_error": "In our tests on 21 metals, its reflectance near 633 nm missed the measured one by 4 percentage points in the median, but by 19 to 28 in copper, TiN and AuAl₂, and in an earlier test by 38 in VN."}, "notes": ["The spectrum is that of independent particles, without local fields or spin–orbit coupling. The free electrons' damping isn't calculated, but taken as 0.1 eV. The transitions between bands are smeared by 0.1 eV, and their lifetimes, which would smooth peaks and dips, are left out.", "A reflectance is a flat surface's at normal incidence, and the colour is that of its mirror reflection in daylight. They and ε are means over polarisations. The film is free-standing and has that mean ε, and the sunlight is AM1.5G. The sphere is far smaller than the wavelength, and a value for a range is a mean over photon energy.", "r²SCAN puts the filled d bands of Au too high, so any transitions from them begin too low, in a true metal by some tenths of an eV. These are the figures of the magnetic order that is given, and can change much with that order. The plasma energy and colour can be far off if the moments are false.", "The lowest plasmon is taken as the first energy at which ε₁ rises through zero with an ε₂ under 2, or under 5 if that zero is sharp. The strongest peak of energy loss can lie far higher. Over 8 eV ε₁ often grazes zero, so the plasmon can be many eV wide, and another zero could have counted. Its energy hasn't been tested against measurement."], "caution": "The crystal's structure or ground state is in some doubt; see the notes after the results.", "values": {"unscreened_plasma_energy_of_free_electrons_eV": 4.82, "least_unscreened_plasma_energy_over_polarisations_eV": 4.21, "polarisation_of_plasmon_and_onset": "across c", "lowest_plasmon_eV": 12.87, "interband_onset_eV": null, "reflectance_percent": {"450 nm": 43, "550 nm": 42, "633 nm": 46, "650 nm": 47}, "permittivity_at_633_nm": {"ε1": -1.1, "ε2": 11}, "interband_ε2": {"0.5 eV": 78, "0.75 eV": 47, "1 eV": 27, "1.25 eV": 20, "1.5 eV": 13, "2 eV": 11, "3 eV": 11, "5 eV": 9.3}, "plasmonic_quality_−ε1/ε2_at_633_nm": 0.1, "colour_CIELAB": {"L*": 72, "a*": 2, "b*": 0, "C*": 2}, "sunlight_absorbed_by_an_opaque_piece_percent": 41, "daylight_through_a_10_nm_film_percent": 37, "width_of_hyperbolic_range_eV": 0.0, "absorption_of_a_small_sphere_in_water_um2_per_um3": {"400 to 700 nm": 20, "700 to 1350 nm": 7.2}, "mean_interband_ε2_from_800_to_2500_nm": 34}, "structure": {"cell": {"a": 4.411, "c": 8.311}, "sites": [["Zr", "4i", 0, 0.5, 0.2426], ["Au", "1a", 0, 0, 0], ["Au", "1b", 0, 0, 0.5], ["Au", "1c", 0.5, 0.5, 0], ["In", "1d", 0.5, 0.5, 0.5]], "relaxed_in": "r²SCAN", "starting_structure": "a calculated one from the Alexandria database"}, "ground_state": {"method": "r²SCAN", "program": "dft", "energy_above_hull_meV_per_atom": 59, "magnetic_order": "antiferromagnetic"}, "notes_on_the_results": {"notes": ["The free electrons' plasma energy is 4.82 eV (5.1 across c and 4.2 along c). The plasmon is given for light polarised across c, where the crystal conducts best. That polarisation's ε₁ first rises through zero at 2.09 eV, but with an ε₂ of 11 that is too damped to count as a plasmon. The lowest zero that is sharp, or has little loss, is the plasmon at 12.87 eV.", "For light polarised across c, the ε₂ of the transitions between bands is already over 1 at 0.3 eV, the lowest energy that is looked at, so no onset is given. A clear window, in which it stays under 1 just above the plasmon, is looked for only where the plasmon lies under 5 eV.", "At 633 nm, by axis, ε is −1.9 + 11i across c and 0.46 + 11i along c. Depending on the polarisation, it reflects 48% across c and 43% along c, a contrast of 5 points.", "The absorption of a small sphere of it in water has no strong, clear peak between 0.5 and 5 eV, but rises to 41 μm² per μm³ by 5 eV. The sphere's plasmon needs ε₁ near −3.5 and a small ε₂.", "From 5.07 eV to 6.79 eV, ε₁ is negative for one polarisation and positive for another, and that is the widest of several such stretches. But to count as hyperbolic it has to be larger in size than ε₂ in both, and no such range is 0.05 eV wide. Within that stretch it comes nearest at 5.96 eV, where ε is −2.8 + 8.2i across c and 4.1 + 9.5i along c.", "The remaining notes are on the crystal's structure and ground state.", "DFT often gives a metal weak moments that the real one lacks, so this one's may not be real."]}, "run_times": {"this_property": ["r²SCAN single point with independent-particle optics (8 atoms, 512 k-points, 129 bands, k·p interpolation between the k-points, spin-polarised): 4.9 min on 4 vCPUs (Intel Xeon)."]}}